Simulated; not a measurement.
{"formula": "Cs3InCr2Cl9", "space_group": "P-3m1", "property": "band gap", "method": {"name": "HSE06, without phonons or spin–orbit coupling", "program": "dft", "known_error": "In our tests HSE06 left no gap in two magnets that are measured to have one of about 1 eV or more."}, "notes": ["The calculation keeps the crystal's symmetry, so it could miss a gap that needs orbitals or charges to order, or atoms to pair.", "The remaining notes are on the crystal's structure and ground state.", "r²SCAN+U+rVV10 can choose the wrong magnetic order, or give one to a crystal that really has none."], "caution": "The crystal's structure or ground state is in some doubt; see the notes after the results.", "values": {"band_gap_eV": 0.0, "sizes_of_the_largest_moments_within_atomic_spheres_μB": {"Cr": 3.57}}, "structure": {"cell": {"a": 7.241, "c": 8.886}, "sites": [["Cs", "1a", 0, 0, 0], ["Cs", "2d", "1/3", "2/3", 0.3325], ["In", "1b", 0, 0, 0.5], ["Cr", "2d", "1/3", "2/3", 0.8433], ["Cl", "3e", 0.5, 0, 0], ["Cl", "6i", 0.1739, 0.8261, 0.6773]], "relaxed_in": "r²SCAN+U+rVV10 (U = 1 eV on Cr)", "starting_structure": "a calculated one from the Alexandria database"}, "ground_state": {"method": "r²SCAN+U+rVV10", "program": "dft", "energy_above_hull_meV_per_atom": 34, "band_gap_eV": 0.0, "magnetic_order": "antiferromagnetic"}, "notes_on_the_results": {"notes": ["The valence and conduction bands overlap, by at least 0.43 eV.", "The remaining notes are on the crystal's structure and ground state.", "The crystal comes out as a metal with its U, which suits insulators: a U favours moments, and an order of charges or orbitals that would open a gap can be missed."]}, "run_times": {"this_property": ["HSE06 single point with band energies, 2 runs (30 atoms, 16 k-points, bands at 11 k-points, spin-polarised): 3.8 to 5.2 min each on 32 vCPUs (Intel Xeon).", "PBEsol+U single point, 6 runs (30 atoms, 4 k-points, spin-polarised): 14 to 34 s each on 4 vCPUs (Intel Xeon), summing to 2.4 min.", "PBEsol+U search for the lowest filling of the orbitals (30 atoms, 4 k-points, spin-polarised, light settings): 3.6 min on 4 vCPUs (Intel Xeon).", "Together these used 5.2 vCPU-hours."]}}